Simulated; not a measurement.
{"formula": "ZrNi4Al", "space_group": "F-43m", "property": "electric field gradients and quadrupole couplings", "method": {"name": "r²SCAN", "program": "our DFT code", "known_error": "In our tests on 74 crystals, 83 quadrupole couplings of various elements lay typically 10% from the measured ones, and within 25% four times in five, though small ones can be far off."}, "notes": ["The gradients are for atoms at rest. Vzz is the tensor's principal value of largest size. A coupling is the size of eQVzz/h, for the isotope's tabulated quadrupole moment Q (Stone, IAEA, INDC(NDS)-0833, 2021).", "The gradient at Ni is less sure than the known error says. In our repeats of gradients over 0.3 × 10²¹ V/m² that passed our other checks, our DFT code's and VASP's sizes differed by over a quarter at 17 of 48 sites of Ni and 12 of 44 of Ir, against 4% of all others."], "structure": {"cell": {"a": 6.735}, "sites": [["Zr", "4a", 0, 0, 0], ["Ni", "16e", 0.6242, 0.6242, 0.6242], ["Al", "4c", 0.25, 0.25, 0.25]], "relaxed_in": "r²SCAN", "starting_structure": "a calculated one from the Alexandria database"}, "values": {"sites": {"Zr": {"Vzz_1e21_V_per_m2": 0.0}, "Ni": {"Vzz_1e21_V_per_m2": -4.5, "asymmetry": 0.0, "Vzz_axis": "along ⟨111⟩", "isotope": "61Ni", "quadrupole_coupling_size_MHz": 17.6, "highest_NQR_line_MHz": 8.82}, "Al": {"Vzz_1e21_V_per_m2": 0.0}}}, "ground_state": {"method": "r²SCAN", "program": "our DFT code", "energy_above_hull_meV_per_atom": 48, "magnetic_order": "none"}, "notes_on_the_results": {"notes": ["Among the atoms of Ni, Vzz lies along 4 different directions.", "By Löwdin's projections, Ni's d orbitals hold 8.84 electrons, and dxy + dx²−y² − (dxz + dyz)/2 − dz² is +0.02, with z along the axis of Vzz. These counts move charge from anions to cations, so they compare only between sites with like neighbours, and to about 0.03 electron. A positive imbalance makes Vzz more positive, but uneven p orbitals, which aren't counted, often outweigh it."]}, "run_times": {"this_property": ["Our DFT code, r²SCAN single point with electric field gradients, 2 runs (6 atoms): 16 s (14×14×14 k-mesh) and 23 s (17×17×17 k-mesh) on 4 vCPUs (AMD EPYC).", "Our DFT code, r²SCAN single point (6 atoms, 11×11×11 k-mesh): 12 s on 4 vCPUs (AMD EPYC).", "Together these used 3.4 vCPU-minutes."]}}